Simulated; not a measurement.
{"formula": "GeO", "space_group": "Pmn2_1", "property": "piezoelectric response", "method": {"name": "r²SCAN+rVV10, from the Berry phases and stresses of strained cells, the Born charges and the vibrations at Γ, at 0 K, with the response to a field in r²SCAN", "program": "dft", "known_error": "In our tests of r²SCAN on three crystals like wurtzite, d₃₃ was 2 to 20% from the measured one, and a soft crystal's coefficients, or those whose electrons' and atoms' parts largely cancel, can be much further off."}, "notes": ["The coefficients are the independent ones of one domain, in Voigt's notation, with x along a and y in the plane of a and b. e is for a held strain, and d for a free crystal. Both change sign in the inverted crystal.", "The remaining notes are on the crystal's structure and ground state.", "The gap in r²SCAN+rVV10 is typically 20 to 30% too narrow, by our tests."], "caution": "The crystal's structure or ground state is in some doubt; see the notes after the results.", "values": {"largest_longitudinal_e_C_per_m2": 0.82, "largest_longitudinal_d_pC_per_N": 6.2, "largest_shear_d_pC_per_N": 10.9, "size_of_hydrostatic_d_pC_per_N": 3.1, "largest_longitudinal_g_mV_m_per_N": 50.4, "largest_thickness_coupling_k2_percent": 3.7, "largest_shear_thickness_coupling_k2_percent": 5.4, "largest_clamped_film_e31f_C_per_m2": 0.76, "largest_harvesting_figure_GPa": 5.1, "e_C_per_m2": {"e15": 0.61, "e24": -0.11, "e31": 0.84, "e32": 0.01, "e33": 0.14}, "d_pC_per_N": {"d15": 10.9, "d24": -4.8, "d31": 5.8, "d32": -1.1, "d33": -1.6}, "elastic_constants_GPa": {"C11": 161, "C12": 9.6, "C13": 54.2, "C22": 32.0, "C23": 5.5, "C33": 105, "C44": 22.1, "C55": 56.2, "C66": 10.0}}, "structure": {"cell": {"a": 2.962, "b": 4.49, "c": 4.608}, "sites": [["Ge", "2a", 0, 0.2353, 0], ["O", "2a", 0, 0.988, 0.3402]], "relaxed_in": "r²SCAN+rVV10", "starting_structure": "a calculated one from the Alexandria database"}, "ground_state": {"method": "r²SCAN+rVV10", "program": "dft", "energy_above_hull_meV_per_atom": 212, "magnetic_order": "none"}, "notes_on_the_results": {"notes": ["The longitudinal e is largest in size along (x, y, z) = (0.80, 0.00, 0.60), at +0.82 C/m². Of that, +1.04 comes from the electrons with the atoms held, and −0.22 from the atoms' shifts, to which the vibration at 380 cm⁻¹ (82% O and 18% Ge, by kinetic energy) gives −0.30.", "A plate's most nearly longitudinal thickness vibration has a coupling k² of up to 3.7%, with the plate's normal along (x, y, z) = (0.76, 0.00, 0.65). Along it, the static permittivity with the cell held is 13.1, and the stiffness against stretching is 154 GPa. A shear thickness vibration's k² is up to 5.4%, with the normal along a. Its motion is along (x, y, z) = (0.00, 0.00, 1.00), with an e of 0.61 C/m² in size and a stiffness at zero field of 56.2 GPa. The static permittivity along that normal is 13.3.", "In a film that its substrate holds in the plane, the transverse coefficient e₃₁,f, which is the charge on its faces for a stretch in the plane, is up to 0.76 C/m² in size, with the film's normal along c. With that normal, e₃₁,f is +0.76 C/m² for a stretch along (x, y, z) = (1.00, 0.00, 0.00), against 0.00 for one across that. Of the +0.76, +1.60 comes from the electrons with the atoms held, and −0.84 from the atoms' shifts, to which the vibration at 488 cm⁻¹ (84% O and 16% Ge, by kinetic energy) gives −0.77. The harvesting figure e₃₁,f²/ε is up to 5.1 GPa, with the normal along c, where the film's relative permittivity is 12.8.", "In size, the largest longitudinal d is 6.2 pC/N, along (x, y, z) = (0.83, 0.00, 0.55). The largest voltage coefficient g of a plate with electrodes on its faces, which is d over the free crystal's permittivity, both along its normal, is 50.4 mV m/N, along (x, y, z) = (0.83, 0.00, 0.56). The largest shear coefficient of any cut is 10.9 pC/N in size, with the field along a, and the shear in a plane that contains the field. The hydrostatic coefficient, which is the polarisation that an equal pressure on all sides gives, is 3.1 pC/N in size. For a field along the polar axis, in whichever sense gives the larger result, the least of the three principal strain coefficients is −1.6 pC/N.", "The remaining notes are on the crystal's structure and ground state.", "Another structure of this formula, one built by analogy with a form of PbO, in space group Pca2_1, lies 42 meV per atom below the crystal."]}, "run_times": {"this_property": ["r²SCAN+rVV10 finite-difference Γ-point phonons with their ground state (4 atoms, 240 k-points): 15 s on 16 vCPUs (Intel Xeon).", "r²SCAN DFPT permittivity and Born charges with their ground state (4 atoms, 240 k-points, further k-points of its own for the field's response): 29 s on 4 vCPUs (AMD EPYC).", "r²SCAN+rVV10 single point with Berry-phase polarisation, 7 runs (4 atoms, 324 k-points): 4 to 11 s each on 4 vCPUs, summing to 49 s.", "Together these used 9.2 vCPU-minutes."]}}